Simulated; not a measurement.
{"formula": "Ag2S", "space_group": "P4/nmm", "property": "electric field gradients and quadrupole couplings", "method": {"name": "r²SCAN+rVV10", "program": "dft", "known_error": "In our tests on 74 crystals, 83 quadrupole couplings of various elements lay typically 10% from the measured ones, and within 25% four times in five, though small ones can be far off."}, "notes": ["The gradients are for atoms at rest. Vzz is the tensor's principal value of largest size. A coupling is the size of eQVzz/h, for the isotope's tabulated quadrupole moment Q (Stone, IAEA, INDC(NDS)-0833, 2021).", "The remaining notes are on the crystal's structure and ground state.", "r²SCAN+rVV10 puts Cu's and Ag's filled d levels too high, so such a compound's gap is typically 0.6 to 1.1 eV too narrow, and can close."], "values": {"sites": {"Ag": {"Vzz_1e21_V_per_m2": -15.8, "asymmetry": 0.1}, "S": {"Vzz_1e21_V_per_m2": -1.32, "asymmetry": 0.0, "Vzz_axis": "along c", "isotope": "33S", "quadrupole_coupling_size_MHz": 2.21, "highest_NQR_line_MHz": 1.1}}}, "structure": {"origin_choice": 2, "cell": {"a": 5.768, "c": 3.883}, "sites": [["Ag", "4d", 0, 0, 0], ["S", "2c", 0.25, 0.25, 0.3456]], "relaxed_in": "r²SCAN+rVV10", "starting_structure": "a calculated one from the Alexandria database"}, "ground_state": {"method": "r²SCAN+rVV10", "program": "dft", "energy_above_hull_meV_per_atom": 34, "magnetic_order": "none"}, "notes_on_the_results": {"notes": ["By Löwdin's projections, S's p orbital along the axis of Vzz holds 1.65 electrons, and the two across it 1.61 each on average. These counts move charge from anions to cations, so they compare only between sites with like neighbours, and to about 0.03 electron. In our tests an imbalance of under 0.2 electron followed the gradient poorly.", "The remaining notes are on the crystal's structure and ground state.", "The crystal's relaxation began in space group P2_1/m with 6 atoms in the primitive cell, and ended within 0.03 Å of the higher symmetry of space group P4/nmm.", "The crystal lies 34 meV per atom above another structure of this formula, one from the Materials Project in space group Cmcm."]}, "run_times": {"this_property": ["r²SCAN+rVV10 single point with electric field gradients (6 atoms, 300 k-points): 14 s on 4 vCPUs (Intel Xeon).", "r²SCAN+rVV10 single point (6 atoms, 300 k-points): 11 s on 4 vCPUs (AMD EPYC).", "Together these used 1.7 vCPU-minutes."]}}